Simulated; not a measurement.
{"fragment": "CH2CHCH2", "formula": "C3H5", "face": "δ-Ni₂Si(100)", "about": "Part of a network of reactions for the thermal atomic layer deposition of Ni2Si on itself. The slab was cut from the crystal at rev-vdW-DF2's lattice (a = 5.016, b = 3.715, c = 7.040 Å), and is 6.9 Å thick, with its lowest 44% of atoms held and Ni outermost. In rev-vdW-DF2 it had the lowest surface energy, by only 1 to 3%, of 57 endings of 9 low-index faces that aren't polar, each in its smallest cell, at chemical potentials midway between those of the film's equilibria with its two neighbouring solids. In rev-vdW-DF2's tests of this slab with Cl, CO and an adatom, a finer k-mesh than the energies' moved an energy of adsorption by up to 0.007 eV (0.5%), a wider cell (where the site was the same) by 0.009 eV (0.7%), and more held layers by 0.07 eV (5.0%), where the percentages are of those energies' mean size. The film is taken to be this form of the crystal, though it may grow in another, or be amorphous.", "method": "Plane-wave PAW DFT. rev-vdW-DF2 made the structures and vibrations, from starts that learned potentials proposed, and r²SCAN+rVV10, optB88-vdW and RPBE are single points on those structures. optB88-vdW is close kin to rev-vdW-DF2, so their agreement shows little, and RPBE has no dispersion, so it binds large fragments too weakly. A star marks what is adsorbed. Each fragment is alone in its cell on a clean face, where a film that grows is crowded and rough. Energies are electronic, with no zero-point energy unless they say so. The slab is Ni48Si24, with its lowest 32 atoms held, in a cell of 1.05 nm² by 22.5 Å, with a dipole correction. Its k-mesh is 2×2 shifted for structures and 3×3 for energies, which are extrapolated from a Gaussian smearing of 0.2 eV. Each energy had a search for lower electronic states. rev-vdW-DF2's also tested for a magnet, and the other methods have spin only where it found one. Free molecules and solids were relaxed in rev-vdW-DF2 too, in cells and meshes of their own, and each method has one cutoff for them and the slab. Atoms count as bonded within 1.22 times the sum of their covalent radii plus 0.1 Å, and hollows of different stacking aren't told apart. Wavenumbers are with the slab held still, so by the reduced mass the stretch of a bond to one of its atoms is too low, by up to about half where that atom is much the lighter.", "search": "The learned potential PET-MAD relaxed 112 starts, which were made by docking it at random sites. It then tried 64 changes to the lowest. Another learned potential relaxed 144 more starts. DFT relaxed 5 of the proposed structures.", "known_errors": ["Against 9 binding energies of H, O and small molecules on Ru, Rh and Ir, derived from measurements, the mean absolute error was 0.33 eV (29% of the mean size) in rev-vdW-DF2, 0.49 (43%) in r²SCAN+rVV10, 0.33 (29%) in optB88-vdW and 0.29 (25%) in RPBE. In rev-vdW-DF2, all of them were too strong. RPBE's error is mostly that of NH₃ and two alkanes, which it binds too weakly or not at all. In rev-vdW-DF2, 7 differences between them of over 0.2 eV (0.61 on average) were 25% off, and 100% had the right sign. So rev-vdW-DF2 missed our pass mark (0.2 eV and 25%, with differences under 50% off and 85% right in sign). Trends between faces are barely tested. No measured case had a halogen, a precursor or a large ligand, or was on Mo or a compound.", "A random 75 early fragments were searched again, about three times as hard and from another seed. In rev-vdW-DF2 that found a state over 0.1 eV lower (3% of a mean formation energy) in 6 of them, by at most 0.8 eV. The larger ones among them had had about 50 to 65 starts on PET-MAD, where later ones have 112."], "formation_energy_eV": {"reaction": "3 CH4(g) → CH2CHCH2* + 3.5 H2(g)", "rev-vdW-DF2": 1.94, "r²SCAN+rVV10": 2.17, "optB88-vdW": 1.95, "RPBE": 2.94, "range": "1.00 eV, 44% of their mean size (0.23 eV without RPBE)", "signs": "agree"}, "in_rev-vdW-DF2": {"bonded": "C to 1 Ni (×3)", "bonds_to_the_slab_Å": {"C1–Ni(s)": [2.05], "C4–Ni(s)": [2.09], "C6–Ni(s)": [2.04]}, "own_bonds_Å": {"C1–H2": 1.09, "C1–H3": 1.09, "C1–C4": 1.41, "C4–H5": 1.1, "C4–C6": 1.45, "C6–H7": 1.1, "C6–H8": 1.1}, "bader_charge_e": -0.18, "bader_charges_e": {"C1": -0.13, "H2": 0.04, "H3": 0.03, "C4": -0.09, "H5": 0.03, "C6": -0.14, "H7": 0.03, "H8": 0.04}, "work_function_eV": {"clean": 4.95, "with_it": 4.55}, "d_band_centre_of_the_bonded_atoms_when_clean_eV": -1.48, "largest_move_of_a_slab_atom_Å": 0.38, "wavenumbers_cm-1": "74 81 99 320 349 407 452 657 716 851 912 914 940 968 1174 1216 1366 1419 1472 2972 3017 3027 3054 3117", "poses_and_their_eV_above_it_on_the_structures_mesh": [["C to 1 Ni (×3)", 0.0], ["C to 1 Ni (×3)", 0.04], ["C to 1 Ni (×3)", 0.08], ["C to 1 Si; C to 1 Ni (×2)", 0.14]], "structure_Å": "C1 0.00 0.00 2.10; H2 -0.32 -0.97 2.49; H3 -0.71 0.82 2.23; C4 1.38 0.26 1.98; H5 2.07 -0.57 2.15; C6 1.97 1.56 1.71; H7 1.35 2.43 1.96; H8 3.02 1.65 2.02; Ni(s) 0.48 -0.07 0.11; Ni(s) 2.22 1.74 -0.31"}, "run_times": ["a search for a fragment's poses with the learned potential PET-MAD (80 atoms): 705 s on 16 vCPUs (AMD EPYC).", "relaxations with a learned potential, and not DFT (80 atoms): 13 s on one shared H100.", "rev-vdW-DF2 relaxation of a slab, 6 runs (72 to 80 atoms): 23 to 112 s each on 16 vCPUs (AMD EPYC).", "rev-vdW-DF2 single point on a slab, with a search for lower electronic states, 3 runs (72 to 80 atoms): 21 to 295 s each on 16 vCPUs (AMD EPYC).", "r²SCAN+rVV10 single point on a slab, with a search for lower electronic states, 2 runs (72 to 80 atoms): 89 to 105 s each on 16 vCPUs (AMD EPYC).", "optB88-vdW single point on a slab, with a search for lower electronic states, 2 runs (72 to 80 atoms): 32 to 40 s each on 16 vCPUs (AMD EPYC).", "RPBE single point on a slab, with a search for lower electronic states, 2 runs (72 to 80 atoms): 26 to 31 s each on 16 vCPUs (AMD EPYC).", "rev-vdW-DF2 force constants of an adsorbate by finite differences in the DFT code, 2 runs (80 atoms): 267 to 315 s each on 16 vCPUs (AMD EPYC)."]}